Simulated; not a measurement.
{"formula": "Fe2CoSi", "space_group": "F-43m", "property": "formation and cohesive energy", "units": {"formation energy": "eV per atom", "cohesive energy": "eV per atom"}, "notes": ["These energies are for 0 K, without zero-point motion, and without spin–orbit coupling unless their method names it.", "The starting structure is a calculated one from the Materials Project, with 4 atoms in the primitive cell.", "Each ground state has the lowest of a few collinear magnetic orders, which needn't be the real crystal's.", "A method without structure_from relaxed the crystal itself. Its time sums all of its runs on this crystal, with any search of magnetic orders. A method with structure_from starts from that ground state, whose runs its time leaves out, and so does one with relaxed_again_from, which then relaxes the crystal by its own method. Runs on elements and free atoms, which many crystals share, are mostly left out too. Machines differ, so like runs' times can differ severalfold. K-points are counted before symmetry."], "calculated": {"learned potentials": [{"method": "MACE-MPA-0 (a learned potential that was trained on PBE), at its own relaxed structure and not DFT's", "program": "UPET 0.3.1; MACE 0.3.16; ASE 3.30", "values": {"formation energy": -0.334}, "vCPU_hours": 0.57, "longest_run": "The learned potentials MACE-MPA-0, PET-MAD, PET-OMat and PET-OMATPES, relaxation in each (12 atoms): 43 s on 4 vCPUs (AMD EPYC)", "time_is_shared_with": ["PET-OMATPES", "PET-OMat"]}, {"method": "PET-OMat (a learned potential that was trained on PBE), at its own relaxed structure and not DFT's", "program": "UPET 0.3.1; MACE 0.3.16; ASE 3.30", "values": {"formation energy": -0.374}, "vCPU_hours": 0.57, "longest_run": "The learned potentials MACE-MPA-0, PET-MAD, PET-OMat and PET-OMATPES, relaxation in each (12 atoms): 43 s on 4 vCPUs (AMD EPYC)", "time_is_shared_with": ["PET-OMATPES", "MACE-MPA-0"]}, {"method": "PET-OMATPES (a learned potential that was trained on r²SCAN), at its own relaxed structure and not DFT's", "program": "UPET 0.3.1; MACE 0.3.16; ASE 3.30", "values": {"formation energy": -0.329}, "vCPU_hours": 0.57, "longest_run": "The learned potentials MACE-MPA-0, PET-MAD, PET-OMat and PET-OMATPES, relaxation in each (12 atoms): 43 s on 4 vCPUs (AMD EPYC)", "time_is_shared_with": ["PET-OMat", "MACE-MPA-0"], "notes_on_the_results": {"notes": ["In our tests against r²SCAN, PET-OMATPES's formation energies were typically 0.1 eV too high for each Fe (with a scatter of 0.15) and 0.1 eV too low for each Co (with a scatter of 0.1)."]}}], "the local density approximation": [{"method": "LDA", "program": "our DFT code", "notes": ["Its PAW files were made for PBE, and in tests two programs' LDA formation energies typically differed by 0.01 eV per atom, and by 0.02 in oxides."], "values": {"formation energy": -0.351}, "magnetic_order": "ferromagnetic", "vCPU_hours": 0.66, "longest_run": "Our DFT code, LDA single point (8 atoms, 512 k-points, spin-polarised, light settings): 60 s on 4 vCPUs (AMD EPYC)"}], "GGAs": [{"method": "AM05", "program": "VASP 6.6.1", "values": {"formation energy": -0.422}, "magnetic_order": "ferromagnetic", "notes_on_the_results": {"notes": ["Its formation energy is from hcp Fe (space group P6_3/mmc, antiferromagnetic in AM05, unlike the real metal; AM05 puts this form 46 meV per atom lower than bcc Fe), ferromagnetic hcp Co (space group P6_3/mmc) and Si (space group Fd-3m)."]}}, {"method": "BLYP", "program": "our DFT code", "values": {"formation energy": -0.194}, "magnetic_order": "ferromagnetic", "vCPU_hours": 0.94, "longest_run": "Our DFT code, BLYP single point (8 atoms, 432 k-points, spin-polarised, light settings): 2.6 min on 4 vCPUs (AMD EPYC)"}, {"method": "PBE", "program": "VASP 6.6.1", "values": {"formation energy": -0.364}, "magnetic_order": "ferromagnetic"}, {"method": "PBE", "program": "our DFT code", "values": {"formation energy": -0.364}, "magnetic_order": "ferromagnetic", "vCPU_hours": 0.87, "longest_run": "Our DFT code, PBE single point (8 atoms, 512 k-points, spin-polarised, light settings): 3.5 min on 4 vCPUs (AMD EPYC)"}, {"method": "PBEsol", "program": "our DFT code", "values": {"formation energy": -0.402}, "magnetic_order": "ferromagnetic", "vCPU_hours": 0.57, "longest_run": "Our DFT code, PBEsol single point (4 atoms, 9×9×9 k-mesh, spin-polarised, light settings): 72 s on 4 vCPUs (AMD EPYC)", "notes_on_the_results": {"notes": ["Its formation energy is from hcp Fe (space group P6_3/mmc, antiferromagnetic in PBEsol, unlike the real metal; PBEsol puts this form 37 meV per atom lower than bcc Fe), ferromagnetic hcp Co (space group P6_3/mmc) and Si (space group Fd-3m)."]}}, {"method": "PBEsol", "program": "VASP 6.6.1", "values": {"formation energy": -0.403}, "magnetic_order": "ferromagnetic", "notes_on_the_results": {"notes": ["Its formation energy is from hcp Fe (space group P6_3/mmc, antiferromagnetic in PBEsol, unlike the real metal; PBEsol puts this form 36 meV per atom lower than bcc Fe), ferromagnetic hcp Co (space group P6_3/mmc) and Si (space group Fd-3m)."]}}, {"method": "revPBE", "program": "our DFT code", "values": {"formation energy": -0.345}, "magnetic_order": "ferromagnetic", "vCPU_hours": 0.9, "longest_run": "Our DFT code, revPBE single point (8 atoms, 512 k-points, spin-polarised, light settings): 2.4 min on 4 vCPUs (AMD EPYC)"}, {"method": "RPBE", "program": "our DFT code", "values": {"formation energy": -0.338}, "magnetic_order": "ferromagnetic", "vCPU_hours": 1.0, "longest_run": "Our DFT code, RPBE single point (8 atoms, 512 k-points, spin-polarised, light settings): 3.9 min on 4 vCPUs (AMD EPYC)"}], "GGAs with dispersion forces": [{"method": "BEEF-vdW", "program": "VASP 6.6.1", "values": {"formation energy": -0.341}, "magnetic_order": "ferromagnetic"}, {"method": "optB88-vdW", "program": "VASP 6.6.1", "values": {"formation energy": -0.299}, "magnetic_order": "ferromagnetic"}, {"method": "PBE+D3", "program": "our DFT code", "values": {"formation energy": -0.43}, "magnetic_order": "ferromagnetic", "vCPU_hours": 0.93, "longest_run": "Our DFT code, PBE+D3 single point (8 atoms, 512 k-points, spin-polarised, light settings): 2.0 min on 4 vCPUs (AMD EPYC)"}, {"method": "rev-vdW-DF2", "program": "VASP 6.6.1", "values": {"formation energy": -0.354}, "magnetic_order": "ferromagnetic"}, {"method": "revPBE+D3", "program": "our DFT code", "values": {"formation energy": -0.476}, "magnetic_order": "ferromagnetic", "vCPU_hours": 0.84, "longest_run": "Our DFT code, revPBE+D3 single point (8 atoms, 512 k-points, spin-polarised, light settings): 92 s on 4 vCPUs (AMD EPYC)"}, {"method": "rVV10", "program": "VASP 6.6.1", "values": {"formation energy": -0.308}, "magnetic_order": "ferromagnetic"}, {"method": "vdW-DF-cx", "program": "VASP 6.6.1", "values": {"formation energy": -0.388}, "magnetic_order": "ferromagnetic"}, {"method": "vdW-DF2", "program": "VASP 6.6.1", "values": {"formation energy": -0.161}, "magnetic_order": "ferromagnetic"}, {"method": "vdW-DF3-opt2", "program": "VASP 6.6.1", "values": {"formation energy": -0.359}, "magnetic_order": "ferromagnetic"}, {"method": "BEEF-vdW, with its ensemble's spread", "program": "VASP 6.6.1", "relaxed_again_from": "r²SCAN", "magnetic_order_of_its_ground_state": "ferromagnetic", "uncertainty_of_the_calculation": {"formation energy": 0.11}, "values": {"formation energy": -0.341}}], "meta-GGAs": [{"method": "LAK", "program": "VASP 6.6.1", "values": {"formation energy": -0.135}, "magnetic_order": "ferromagnetic"}, {"method": "MS2", "program": "VASP 6.6.1", "notes": ["In our tests on magnetic metals, MS2's runs in VASP on one structure settled in states up to 0.17 eV per atom apart."], "values": {"formation energy": -0.349}, "magnetic_order": "ferromagnetic", "notes_on_the_results": {"notes": ["Its formation energy is from ferromagnetic bcc Fe (space group Im-3m), ferromagnetic fcc Co (space group Fm-3m, not its usual form) and Si (space group Fd-3m)."]}}, {"method": "OFR2", "program": "VASP 6.6.1", "notes": ["In our tests this functional took one or more elements, which it isn't run on, to energies that seem too low by over 0.1 eV per atom. A compound could do the same."], "values": {"formation energy": -0.369}, "magnetic_order": "ferromagnetic"}, {"method": "revTPSS", "program": "VASP 6.6.1", "notes": ["In our tests this functional took one or more elements, which it isn't run on, to energies that seem too low by over 0.1 eV per atom. A compound could do the same."], "values": {"formation energy": -0.454}, "magnetic_order": "ferromagnetic"}, {"method": "r²SCAN", "program": "our DFT code", "values": {"formation energy": -0.315, "cohesive energy": 5.0}, "magnetic_order": "ferromagnetic", "vCPU_hours": 2.4, "H100_GPU_hours": 0.0034, "longest_run": "Our DFT code, r²SCAN single point (8 atoms, 512 k-points, spin-polarised, light settings): 6.5 min on 4 vCPUs (Intel Xeon 6975P-C)", "notes_on_the_results": {"notes": ["Its formation energy is from ferromagnetic bcc Fe (space group Im-3m), ferromagnetic fcc Co (space group Fm-3m, lower in r²SCAN than its usual form) and Si (space group Fd-3m)."]}}, {"method": "r²SCAN", "program": "VASP 6.6.1", "values": {"formation energy": -0.315, "cohesive energy": 4.99}, "magnetic_order": "ferromagnetic", "notes_on_the_results": {"notes": ["Its formation energy is from ferromagnetic bcc Fe (space group Im-3m), ferromagnetic fcc Co (space group Fm-3m, lower in r²SCAN than its usual form) and Si (space group Fd-3m)."]}}, {"method": "r²SCAN+D3", "program": "our DFT code", "values": {"formation energy": -0.353}, "magnetic_order": "ferromagnetic", "vCPU_hours": 2.4, "longest_run": "Our DFT code, r²SCAN+D3 single point (8 atoms, 512 k-points, spin-polarised, light settings): 5.4 min on 4 vCPUs (AMD EPYC)"}, {"method": "r²SCAN+D4", "program": "our DFT code", "values": {"formation energy": -0.342}, "magnetic_order": "ferromagnetic", "vCPU_hours": 2.3, "longest_run": "Our DFT code, r²SCAN+D4 single point (8 atoms, 512 k-points, spin-polarised, light settings): 5.9 min on 4 vCPUs (AMD EPYC)"}, {"method": "r²SCAN+rVV10", "program": "our DFT code", "values": {"formation energy": -0.332, "cohesive energy": 5.25}, "magnetic_order": "ferromagnetic", "vCPU_hours": 2.6, "longest_run": "Our DFT code, r²SCAN+rVV10 single point, with its SCF unconverged (8 atoms, 512 k-points, spin-polarised, light settings): 6.3 min on 4 vCPUs (AMD EPYC)", "notes_on_the_results": {"notes": ["Its formation energy is from ferromagnetic bcc Fe (space group Im-3m), ferromagnetic fcc Co (space group Fm-3m, lower in r²SCAN+rVV10 than its usual form) and Si (space group Fd-3m)."]}}], "hybrid functionals": [{"method": "B3LYP", "program": "our DFT code", "values": {"formation energy": -0.091}, "magnetic_order": "antiferromagnetic, undecided", "vCPU_hours": 16, "H100_GPU_hours": 0.0034, "longest_run": "Our DFT code, B3LYP relaxation (8 atoms, 256 k-points, spin-polarised, 7 steps): 31 min on 16 vCPUs (Intel Xeon)"}, {"method": "HSE06", "program": "our DFT code", "values": {"formation energy": -0.208}, "magnetic_order": "antiferromagnetic, undecided", "vCPU_hours": 10, "H100_GPU_hours": 0.0034, "longest_run": "Our DFT code, HSE06 relaxation (8 atoms, 256 k-points, spin-polarised, 7 steps): 12 min on 16 vCPUs (AMD EPYC)"}, {"method": "HSE06+D3", "program": "our DFT code", "values": {"formation energy": -0.291}, "magnetic_order": "ferromagnetic, undecided", "vCPU_hours": 7.9, "longest_run": "Our DFT code, HSE06+D3 relaxation (8 atoms, 256 k-points, spin-polarised, 5 steps): 7.3 min on 16 vCPUs (AMD EPYC)"}, {"method": "HSEsol", "program": "our DFT code", "values": {"formation energy": -0.26}, "magnetic_order": "ferromagnetic", "vCPU_hours": 7.4, "H100_GPU_hours": 0.0034, "longest_run": "Our DFT code, HSEsol relaxation (8 atoms, 256 k-points, spin-polarised, 5 steps): 11 min on 16 vCPUs (AMD EPYC)"}, {"method": "PBE0", "program": "our DFT code", "values": {"formation energy": -0.218}, "magnetic_order": "antiferromagnetic", "vCPU_hours": 19, "H100_GPU_hours": 0.0034, "longest_run": "Our DFT code, PBE0 relaxation (8 atoms, 256 k-points, spin-polarised, 7 steps): 25 min on 16 vCPUs (Intel Xeon)"}, {"method": "r²SCAN0", "program": "our DFT code", "values": {"formation energy": -0.209}, "magnetic_order": "antiferromagnetic", "vCPU_hours": 10, "H100_GPU_hours": 0.0034, "longest_run": "Our DFT code, r²SCAN0 relaxation (8 atoms, 256 k-points, spin-polarised, 7 steps): 13 min on 16 vCPUs (AMD EPYC)", "notes_on_the_results": {"notes": ["Its formation energy is from ferromagnetic bcc Fe (space group Im-3m), hcp Co (space group P6_3/mmc, antiferromagnetic in the lowest state that our search found in r²SCAN0, unlike the real metal) and Si (space group Fd-3m)."]}}, {"method": "r²SCANh", "program": "our DFT code", "values": {"formation energy": -0.239}, "magnetic_order": "ferromagnetic", "vCPU_hours": 8.3, "H100_GPU_hours": 0.0034, "longest_run": "Our DFT code, r²SCANh relaxation (8 atoms, 256 k-points, spin-polarised, 5 steps): 9.2 min on 16 vCPUs (AMD EPYC)"}], "the RPA": [{"method": "RPA", "program": "VASP 6.6.1", "structure_from": "r²SCAN", "magnetic_order_of_its_ground_state": "ferromagnetic", "qualified_as": {"formation energy": "from ferromagnetic hcp Co"}, "uncertainty_of_the_calculation": {"formation energy": 0.06, "cohesive energy": 0.35}, "notes": ["In our two tests on magnetic alloys the RPA was no surer than r²SCAN.", "The RPA's orbitals, r²SCAN's and not PBEsol's, were chosen here partly because they matched measured energies and volumes slightly better, in tests that may have included this crystal."], "values": {"formation energy": -0.29, "cohesive energy": 4.57}}]}, "without_a_value": [{"methods": ["optB86b-vdW in VASP"], "why": "It ran, and gave no value of this that we count. Its report says: Elemental Fe couldn't be calculated in optB86b-vdW, so there is no formation energy."}, {"methods": ["r²SCAN in ABINIT"], "why": "It gave no result. The electrons did not reach self-consistency."}, {"methods": ["PBE+U in our DFT code"], "why": "Our set-up doesn't run it: PBE+U's Hubbard U and elements' energies were fitted to oxides, and don't hold in an alloy."}, {"methods": ["SCAN in VASP"], "why": "Our set-up doesn't run it."}, {"methods": ["r²SCAN-L in VASP"], "why": "It gave no result. The electrons settled in another state when the bands were calculated."}, {"methods": ["AFQMC on cohesion, on r²SCAN in our DFT code"], "why": "Our set-up doesn't run it: As it's set up here, AFQMC walks closed shells at one k-point, so it takes only an insulator without moments, and this crystal isn't one."}, {"methods": ["diffusion Monte Carlo on cohesion, on r²SCAN in our DFT code"], "why": "Our set-up doesn't run it: As it's set up here, diffusion Monte Carlo takes only an insulator without moments, and this crystal isn't one."}]}